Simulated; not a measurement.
{"formula": "ScSeS", "space_group": "C2/m", "property": "lattice thermal conductivity", "of": {"temperature_K": 600}, "method": {"name": "the phonons' Boltzmann equation with three-phonon, four-phonon and isotope scattering, and wave-like tunnelling between branches, on forces from r²SCAN", "program": "The DFT code, phono3py 4.13 and FourPhonon 1.3, with our own scripts for the force constants", "known_error": "In our test of r²SCAN near 300 K on 44 crystals that are bonded in three dimensions, it lay typically 13% above single crystals' measured values and 50% above polycrystals', and one in ten was off by a factor of 2."}, "notes": ["The crystal is taken as perfectly ordered, and any mixing of its elements on one kind of site, as in a solid solution, would usually lower the conductivity, and greatly if their masses differ widely.", "The conductivity is a mean over directions, for the perfect lattice as it is at 0 K, whether or not that survives to this temperature.", "The force constants were fitted to the forces in 244 randomly displaced supercells, with Born charges found by perturbation theory with r²SCAN.", "The strongest bonds set the cubic forces' share, which says little of a loosely held atom.", "The carriers' medians are weighted by the heat that each mode carries, and that of the free path needn't be the product of the other two. These medians follow whichever modes still carry the heat, so more scattering can raise them.", "The carriers' speed along a direction is only its part that way, and the figures that name no direction are of the mean.", "Branches are counted from the lowest at each wavevector.", "The phonons' mesh has 2,210 wavevectors, and a listed mode's share of the heat is that of all its equivalent wavevectors together. The modes nearest Γ also stand for the longer waves that the mesh misses, so their shares, and those of the lowest frequencies, depend on the mesh. The four-phonon rates are sampled at random, so the lifetime and share of a mode that is scattered mostly that way can be far off.", "Tunnelling between branches is in the conductivity, and is left out of the shares of the heat and of the medians.", "Wavevectors q are in the reciprocal axes of the conventional cell."], "caution": "The crystal's structure or ground state is in some doubt; see the notes after the results.", "values": {"conductivity_W_per_m_K": 3.2, "conductivity_by_axis_W_per_m_K": {"a": 1.1, "b": 3.9, "c": 4.5}, "isotopically_pure_conductivity_W_per_m_K": 3.2, "conductivity_in_100_nm_grains_W_per_m_K": 2.6, "conductivity_by_axis_within_one_100_nm_grain_W_per_m_K": {"a": 0.82, "b": 3.2, "c": 3.8}, "frequency_below_which_heat_is_carried_in_100_nm_grains_cm-1": {"50%": 69, "90%": 189}, "percent_of_heat_by_the_lowest_three_branches_in_100_nm_grains": 65, "lattice_thermal_diffusivity_mm2_per_s": 1.8, "isochoric_heat_capacity_MJ_per_m3_K": 1.79, "heat_carriers": {"median_free_path_nm": 11, "median_speed_km_per_s": 2.4, "median_lifetime_ps": 5.1, "percent_of_heat_capacity_that_carries_half_the_heat": 3.4}, "heat_carriers_along_the_best_direction": {"median_speed_km_per_s": 2.2, "median_lifetime_ps": 5.0, "percent_of_heat_capacity_that_carries_half_the_heat": 2.5}, "heat_carriers_along_the_worst_direction": {"median_speed_km_per_s": 1.6, "median_lifetime_ps": 12, "percent_of_heat_capacity_that_carries_half_the_heat": 0.25}, "frequency_below_which_heat_is_carried_cm-1": {"50%": 60, "90%": 169}, "percent_of_heat_by_frequency_cm-1": {"0 to 25": 10, "25 to 50": 27, "50 to 75": 25, "75 to 100": 15, "100 to 125": 5, "125 to 150": 4, "150 to 175": 3, "175 to 200": 2, "200 to 225": 1, "225 to 250": 1, "over 250": 4}, "percent_of_heat_by_branch": {"1": 24, "2": 27, "3": 20, "4": 5, "5": 5, "6": 7, "7 to 18": 13}, "modes_that_carry_the_most_heat": [{"branch": 3, "at": "q = (0, 1/17, 0)", "equivalent_wavevectors": 2, "frequency_cm-1": 27, "speed_km_per_s": 5.1, "lifetime_ps": 37, "percent_of_heat": 1.8}, {"branch": 2, "at": "q = (0, 0, 1/13)", "equivalent_wavevectors": 2, "frequency_cm-1": 13, "speed_km_per_s": 2.6, "lifetime_ps": 140, "percent_of_heat": 1.7}, {"branch": 2, "at": "q = (1/5, 1/17, 0)", "equivalent_wavevectors": 4, "frequency_cm-1": 20, "speed_km_per_s": 2.9, "lifetime_ps": 64, "percent_of_heat": 1.6}, {"branch": 2, "at": "q = (0, 1/17, 0)", "equivalent_wavevectors": 2, "frequency_cm-1": 14, "speed_km_per_s": 2.7, "lifetime_ps": 96, "percent_of_heat": 1.2}, {"branch": 3, "at": "q = (1/5, 0, 0)", "equivalent_wavevectors": 2, "frequency_cm-1": 21, "speed_km_per_s": 4.4, "lifetime_ps": 36, "percent_of_heat": 1.2}, {"branch": 3, "at": "q = (0, 1/17, 1/13)", "equivalent_wavevectors": 4, "frequency_cm-1": 37, "speed_km_per_s": 5.0, "lifetime_ps": 14, "percent_of_heat": 1.0}, {"branch": 3, "at": "q = (1/5, 1/17, 0)", "equivalent_wavevectors": 4, "frequency_cm-1": 32, "speed_km_per_s": 4.5, "lifetime_ps": 16, "percent_of_heat": 1.0}, {"branch": 1, "at": "q = (0, 0, 1/13)", "equivalent_wavevectors": 2, "frequency_cm-1": 11, "speed_km_per_s": 2.9, "lifetime_ps": 59, "percent_of_heat": 0.9}], "heat_capacity_weighted_anharmonic_linewidth_percent_of_frequency": 3.6, "cubic_forces_at_classical_thermal_displacements_percent_of_harmonic": 27, "four_phonon_percent_of_heat_carrying_phonons_scattering": 17, "tunnelling_percent_of_conductivity": 6}, "structure": {"cell": {"a": 13.991, "b": 3.818, "c": 5.153, "beta": 98.12}, "sites": [["Sc", "4i", 0.1779, 0, 0.222], ["Se", "4i", 0.4622, 0, 0.7792], ["S", "4i", 0.1944, 0, 0.729]], "relaxed_in": "r²SCAN", "starting_structure": "a calculated one from the Alexandria database"}, "ground_state": {"method": "r²SCAN", "program": "dft", "energy_above_hull_meV_per_atom": 63, "magnetic_order": "none"}, "notes_on_the_results": {"notes": ["The conductivity would be 22% higher without four-phonon scattering, and 3% lower in the relaxation-time approximation.", "Our own correction for the longest sound waves, which phono3py's mesh samples poorly, gives 7% of the conductivity.", "The grains' walls are taken to scatter every phonon. The conductivity in grains includes 0.21 W/(m K) of tunnelling, which was calculated again with the walls' scattering added to the modes' widths. The values by axis within one grain include tunnelling.", "Tunnelling isn't calculated again for the mean values without four-phonon scattering and with one isotope of each element, but is held at 0.20 W/(m K).", "By the fitted force constants, the lowest optical mode at Γ is 72 cm⁻¹, moving the atoms mostly along c, with 49% of its kinetic energy on Se, 34% on Sc and 17% on S; and the lowest mode of the waves that double the cell, at the zone-boundary point q = (1, 0, 0), is 33 cm⁻¹, with 47% of its kinetic energy on Sc, 29% on S and 24% on Se. Under 40 cm⁻¹ the fit can be off by tens of cm⁻¹, and can hide a weak instability. A mode can be low because its atoms are heavy, so these shares needn't show which atom is held most loosely.", "A separate calculation of its harmonic spectrum, by frozen waves, found no imaginary mode at its own wavevectors.", "The remaining notes are on the crystal's structure and ground state.", "In r²SCAN, a gap as narrow as this crystal's is often half the real one, or less."]}, "run_times": {"this_property": ["Drawing of randomly displaced supercells: 1 s on 4 vCPUs (Intel Xeon).", "r²SCAN single point, 228 runs: from 7 s (18 atoms, 48 k-points) to 45 s (30 atoms, 80 k-points) on 16 vCPUs, summing to 56 min.", "r²SCAN single point, 20 runs (18 atoms, 36 k-points): 17 to 24 s each on 4 vCPUs (AMD EPYC), summing to 6.8 min.", "r²SCAN DFPT permittivity and Born charges with their ground state (6 atoms, 196 k-points, further k-points of its own for the field's response): 47 s on 16 vCPUs (AMD EPYC).", "phono3py and FourPhonon, phonon Boltzmann transport with three-phonon scattering and randomly sampled four-phonon processes, after a fit of force constants to given forces (6 atoms, 2,210 three-phonon q-points): 5.3 min on 16 vCPUs (Intel Xeon).", "Together these used 17 vCPU-hours."]}}